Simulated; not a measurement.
{"material": "Sc₅Si₃ on AlGaN₂(0001)", "family": "contacts to nitride semiconductors", "design": {"semiconductor": "AlGaN2", "face": "(0001)", "contact": "Sc5Si3"}, "name": "Sc₅Si₃ on AlGaN₂(0001)", "semiconductor": "AlGaN2", "semiconductor_face": "(0001)", "contact": "Sc5Si3", "contact_structure": "Mn₅Si₃ type", "contact_space_group": "P6_3/mcm", "spin": "none, so any magnetic order is left out", "terminating_element": null, "segregated_element": null, "method": "Periodic cells of alternating semiconductor and contact, each with two interfaces and its own orientation of the contact, which takes the strain. The learned potential PET-MAD chose each cell's endings and arrangement. Our DFT code then relaxed all but the semiconductor's middle in r²SCAN (PAW, 480 eV). A barrier joins r²SCAN's Fermi level to the bulk's HSE06 band edges through the electrostatic potential in that middle, with spin–orbit coupling in the valence edge. It is the named face's, and the interface energy is the mean of that face's and the opposite one's. The interface energy is against the bulk semiconductor and the strained contact, whose strain energy is the learned potential's, at the chemical potentials given, which are in the middle of any range that is left free, and against the pure element for any added atoms. That with no reservoir has each cell at the potentials that favour it least, of those that the two crystals allow with the difference between the two mixed elements held as given. A relaxation has settled once its forces are under 0.12 eV/Å and the next step promises under 0.03 eV, or once they are under 0.35 eV/Å and two steps have gained under 0.03 eV.", "check_against_measurements": {"summary": "This method failed its comparison with measurements on such contacts. Against published electron barriers of 13 contacts on GaN and AlN, it was 1.16 eV off (root mean square), though studies of n-type and p-type layers differ by more than that among themselves. Within one study, the difference between two contacts was 1.00 eV off, which is worse than the 0.42 eV of predicting none. AlGaN₂, BN, most compounds and interface energies are unchecked. That comparison came before the search was made to favour stoichiometric faces, and a rerun of most of its cases was still worse than predicting none. The calculated gaps of GaN and AlN are 3.15 and 5.61 eV, against a measured 3.43 (Liu et al., MRS Proceedings) and 6.02 (Physical Review B 82, 075208, 2010). So these values are this method's, and aren't known to be a real contact's.", "properties": {}}, "notes": ["across this face the ordered alloy is a stack of pure planes, and each face is tried with only three of its four endings, so which parent compound's layer the contact meets, and a surplus of up to a plane, needn't be a preference", "on this polar face the barrier is rough, as the potential's slope in the semiconductor's middle is followed in a straight line to the face", "every interface is clean and at 0 K; the search lets the outer 3 to 4 Å of each crystal mix, which for a reactive metal can take up most or all of the contact, as that may be only 11 Å thick", "the search is short and can miss the lowest arrangement, and the barriers have no image lowering or band bending", "the k-mesh is shifted to leave out the zone's centre, so states at a band's very edge aren't sampled; a negative barrier means that the Fermi level lies in the band, and its size is rough", "VASP supplied the band edges' small steps from the k-mesh to the true extrema, and the spin–orbit shift", "the two mixed elements' chemical potentials differ as the energies of formation of AlN and GaN do, or as nearly as the contact allows", "in choosing the cells, any more or less N than a stoichiometric face has was priced at whichever end of the semiconductor's range of chemical potentials favours it least", "AlGaN₂ is an ordered crystal, which stands for the alloy with equal parts", "the search could add or remove outer atoms, so the element that meets the contact needn't be the one that usually ends this face"], "caution": "Some of these results are doubtful; see the notes after them.", "electron_barrier_eV": 0.16, "hole_barrier_eV": 4.02, "hse06_band_gap_eV": 4.18, "interface_energy_J_per_m2": -0.71, "interface_energy_with_no_reservoir_J_per_m2": 0.1, "values_are": "means over the cells", "cells_without_a_result": 0, "barrier_standard_error_eV": 0.27, "barrier_standard_error_is": "from the 0.27 eV by which such a contact's cells usually scatter", "chemical_potentials_against_the_elements_eV": {"Al": -2.6, "Ga": -0.65, "N": -0.65, "Sc": -0.67, "Si": -1.11}, "cells": [{"contact_face": "(0001)", "contact_strains_percent": [5.5, 5.5], "area_angstrom2": 60.0, "formula": "Al28Ga28N64Sc28Si16", "electron_barrier_eV": 0.16, "hole_barrier_eV": 4.02, "interface_energy_J_per_m2": -0.71, "rough_electron_barrier_at_the_opposite_face_eV": 1.64, "k_mesh": [4, 4, 1], "largest_force_eV_per_angstrom": 0.059, "relaxation_settled": true, "thickest_mixed_layer_angstrom": 1.2, "contact_atoms": 44, "contact_atoms_over_3.6_angstrom_from_the_semiconductors": 19, "structure_from_the_learned_potential": {"lattice_angstrom": [[-1.573, 8.172, 0.0], [-6.291, -5.448, 0.0], [0.423, 0.883, 36.359]], "species": ["Sc", "Sc", "Si", "Sc", "Si", "Si", "N", "Sc", "Sc", "Sc", "Sc", "Sc", "Si", "Si", "N", "N", "N", "N", "N", "N", "N", "Ga", "Ga", "Ga", "Ga", "Ga", "Ga", "Ga", "N", "N", "N", "N", "N", "N", "N", "Al", "Al", "Al", "Al", "Al", "Al", "Al", "N", "N", "N", "N", "N", "N", "N", "Ga", "Ga", "Ga", "Ga", "Ga", "Ga", "Ga", "N", "N", "N", "N", "N", "N", "N", "Al", "Al", "Al", "Al", "Al", "Al", "Al", "N", "N", "N", "N", "N", "N", "N", "Ga", "Ga", "Ga", "Ga", "Ga", "Ga", "Ga", "N", "N", "N", "N", "N", "N", "N", "Al", "Al", "Al", "Al", "Al", "Al", "Al", "N", "N", "N", "N", "N", "N", "N", "Ga", "Ga", "Ga", "Ga", "Ga", "Ga", "Ga", "Al", "Al", "N", "N", "N", "N", "N", "Al", "Al", "Al", "Al", "N", "N", "Al", "N", "N", "N", "Sc", "N", "Sc", "Sc", "N", "Si", "Si", "Sc", "N", "N", "Sc", "Si", "Si", "Sc", "Sc", "Sc", "Si", "Sc", "Sc", "Si", "Sc", "Si", "Si", "Sc", "Sc", "Sc", "Sc", "Sc", "Si", "Sc", "Si", "Si", "Sc", "Sc", "Sc"], "cartesian_positions_angstrom": [[-4.804, 4.418, -14.924], [-0.208, 1.008, -14.92], [-5.409, -1.823, -14.891], [-5.973, 1.164, -14.905], [-2.562, 6.469, -14.9], [-3.122, 1.986, -14.749], [-6.316, 3.177, -13.578], [-1.556, 3.459, -12.86], [-3.044, -0.278, -12.807], [-4.618, 2.544, -12.485], [-1.369, 7.254, -12.441], [-4.856, -2.996, -12.443], [-5.814, -0.255, -12.393], [-3.481, 5.403, -12.323], [-1.567, 2.759, -10.726], [-3.122, 0.014, -10.633], [-6.277, 0.044, -10.573], [-7.852, 2.691, -10.527], [-3.187, 5.428, -10.489], [-4.723, 2.722, -10.441], [-4.735, -2.753, -10.408], [-3.094, 1.815, -9.903], [-1.559, 4.525, -9.881], [-6.354, -3.65, -9.872], [-4.673, -0.901, -9.874], [-1.595, -0.89, -9.85], [-4.744, 4.517, -9.766], [-6.278, 1.828, -9.769], [-3.128, 1.815, -7.94], [-1.566, 4.54, -7.934], [-6.314, -3.636, -7.919], [-4.716, -0.893, -7.919], [-1.578, -0.913, -7.909], [-6.294, 1.809, -7.861], [-4.713, 4.537, -7.851], [-4.732, -2.72, -7.326], [-3.145, 0.005, -7.317], [-1.575, 2.723, -7.314], [-0.012, 0.004, -7.305], [-4.702, 2.714, -7.301], [-3.139, 5.449, -7.304], [-6.287, -0.009, -7.303], [-4.725, -2.722, -5.441], [-6.294, -0.005, -5.429], [-3.146, 0.002, -5.438], [-4.714, 2.718, -5.427], [-0.003, 0.004, -5.429], [-1.577, 2.728, -5.437], [-3.14, 5.45, -5.43], [-6.293, -3.628, -4.754], [-1.574, 4.539, -4.748], [-4.717, -0.909, -4.754], [-6.292, 1.815, -4.754], [-1.574, -0.906, -4.752], [-3.144, 1.815, -4.749], [-4.721, 4.541, -4.76], [-6.291, -3.632, -2.798], [-1.573, 4.54, -2.798], [-4.718, -0.908, -2.798], [-6.291, 1.816, -2.798], [-1.573, -0.908, -2.798], [-3.145, 1.816, -2.798], [-4.718, 4.54, -2.798], [-4.718, -2.724, -2.226], [-6.291, 0.0, -2.226], [-3.145, 0.0, -2.226], [-4.718, 2.724, -2.226], [0.0, 0.0, -2.226], [-1.573, 2.724, -2.226], [-3.145, 5.448, -2.226], [-4.718, -2.724, -0.334], [-6.291, 0.0, -0.334], [-3.145, 0.0, -0.334], [-4.718, 2.724, -0.334], [0.0, 0.0, -0.334], [-1.573, 2.724, -0.334], [-3.145, 5.448, -0.334], [-6.291, -3.632, 0.334], [-1.573, 4.54, 0.334], [-4.718, -0.908, 0.334], [-6.291, 1.816, 0.334], [-1.573, -0.908, 0.334], [-3.145, 1.816, 0.334], [-4.718, 4.54, 0.334], [-6.291, -3.632, 2.3], [-1.573, 4.54, 2.3], [-4.718, -0.908, 2.3], [-6.291, 1.816, 2.3], [-1.573, -0.908, 2.3], [-3.145, 1.816, 2.3], [-4.718, 4.54, 2.3], [-4.718, -2.724, 2.872], [-6.291, 0.0, 2.872], [-3.145, 0.0, 2.872], [-4.718, 2.724, 2.872], [0.0, 0.0, 2.872], [-1.573, 2.724, 2.872], [-3.145, 5.448, 2.872], [-4.725, -2.728, 4.912], [-6.302, 0.023, 4.774], [-3.128, 0.015, 4.763], [-4.722, 2.698, 4.784], [-0.005, -0.012, 4.78], [-1.592, 2.73, 4.779], [-3.126, 5.45, 4.767], [-6.365, -3.669, 5.39], [-1.56, 4.542, 5.425], [-4.713, -0.826, 5.36], [-6.304, 1.826, 5.453], [-1.582, -0.915, 5.416], [-3.146, 1.812, 5.447], [-4.649, 4.5, 5.366], [-4.709, -2.721, 7.332], [-7.909, 2.704, 7.988], [-4.703, -0.887, 7.36], [-1.559, 4.538, 7.388], [-1.589, -0.902, 7.378], [-3.146, 1.801, 7.434], [-6.305, -3.637, 7.467], [-3.144, -0.017, 7.975], [-6.277, -0.033, 7.964], [-1.601, 2.754, 8.018], [-3.112, 5.462, 7.943], [-6.309, 1.819, 7.463], [-4.686, 4.539, 7.387], [-4.71, 2.734, 7.983], [-6.11, -0.115, 9.834], [-1.633, 2.818, 9.887], [-3.048, 5.598, 9.811], [-6.317, -3.57, 10.621], [-3.13, -0.18, 9.941], [-6.269, 1.82, 10.553], [-4.652, 4.659, 10.726], [-4.706, 2.806, 9.835], [-4.697, -0.633, 10.664], [-1.609, -0.994, 10.504], [-3.153, 1.829, 10.837], [-0.245, -0.079, 9.909], [-4.734, -2.298, 10.96], [-1.531, 4.573, 10.94], [-5.182, 0.76, 12.885], [-3.366, 6.122, 12.91], [-1.183, 8.095, 13.35], [-4.767, -2.203, 13.146], [-4.017, 3.347, 13.458], [-1.14, 2.316, 13.141], [-2.762, 0.347, 14.288], [-1.132, 4.932, 14.311], [-2.849, 2.956, 15.944], [-5.501, 1.959, 15.974], [-2.026, 7.327, 15.911], [-4.928, -1.011, 15.859], [-4.313, 5.393, 15.928], [-0.025, 1.959, 15.898], [-2.762, 0.365, 17.294], [-1.175, 4.908, 17.296], [-3.906, 3.311, 18.727], [-5.288, 0.841, 18.73], [-1.188, 8.086, 18.701], [-1.066, 2.329, 18.718], [-3.462, 6.098, 18.726], [-4.715, -2.134, 18.695], [-2.774, 0.36, 20.244], [-1.183, 4.901, 20.235]]}, "structure_relaxed_in_r2scan": {"lattice_angstrom": [[-1.573, 8.172, 0.0], [-6.291, -5.448, 0.0], [0.496, 0.875, 36.404]], "species": ["Sc", "Sc", "Si", "Sc", "Si", "Si", "N", "Sc", "Sc", "Sc", "Sc", "Sc", "Si", "Si", "N", "N", "N", "N", "N", "N", "N", "Ga", "Ga", "Ga", "Ga", "Ga", "Ga", "Ga", "N", "N", "N", "N", "N", "N", "N", "Al", "Al", "Al", "Al", "Al", "Al", "Al", "N", "N", "N", "N", "N", "N", "N", "Ga", "Ga", "Ga", "Ga", "Ga", "Ga", "Ga", "N", "N", "N", "N", "N", "N", "N", "Al", "Al", "Al", "Al", "Al", "Al", "Al", "N", "N", "N", "N", "N", "N", "N", "Ga", "Ga", "Ga", "Ga", "Ga", "Ga", "Ga", "N", "N", "N", "N", "N", "N", "N", "Al", "Al", "Al", "Al", "Al", "Al", "Al", "N", "N", "N", "N", "N", "N", "N", "Ga", "Ga", "Ga", "Ga", "Ga", "Ga", "Ga", "Al", "Al", "N", "N", "N", "N", "N", "Al", "Al", "Al", "Al", "N", "N", "Al", "N", "N", "N", "Sc", "N", "Sc", "Sc", "N", "Si", "Si", "Sc", "N", "N", "Sc", "Si", "Si", "Sc", "Sc", "Sc", "Si", "Sc", "Sc", "Si", "Sc", "Si", "Si", "Sc", "Sc", "Sc", "Sc", "Sc", "Si", "Sc", "Si", "Si", "Sc", "Sc", "Sc"], "cartesian_positions_angstrom": [[-4.808, 4.455, -14.935], [-0.234, 1.042, -14.939], [-5.43, -1.8, -14.884], [-5.977, 1.218, -14.911], [-2.577, 6.542, -14.899], [-3.114, 1.996, -14.743], [-6.279, 3.205, -13.568], [-1.538, 3.373, -12.842], [-3.017, -0.275, -12.837], [-4.614, 2.567, -12.503], [-1.388, 7.36, -12.468], [-4.886, -3.026, -12.462], [-5.855, -0.237, -12.396], [-3.443, 5.404, -12.342], [-1.572, 2.768, -10.669], [-3.117, 0.009, -10.626], [-6.263, 0.031, -10.515], [-7.843, 2.699, -10.491], [-3.194, 5.426, -10.446], [-4.722, 2.721, -10.44], [-4.73, -2.752, -10.405], [-3.096, 1.811, -9.915], [-1.563, 4.535, -9.891], [-6.354, -3.642, -9.883], [-4.667, -0.904, -9.884], [-1.59, -0.894, -9.869], [-4.741, 4.516, -9.771], [-6.276, 1.822, -9.779], [-3.132, 1.814, -7.918], [-1.567, 4.541, -7.908], [-6.312, -3.632, -7.896], [-4.708, -0.898, -7.892], [-1.576, -0.909, -7.89], [-6.291, 1.813, -7.842], [-4.72, 4.531, -7.827], [-4.73, -2.72, -7.332], [-3.141, 0.003, -7.323], [-1.576, 2.727, -7.324], [-0.01, 0.005, -7.318], [-4.704, 2.713, -7.308], [-3.14, 5.449, -7.319], [-6.285, -0.01, -7.316], [-4.724, -2.723, -5.424], [-6.292, -0.006, -5.417], [-3.144, 0.001, -5.421], [-4.712, 2.717, -5.411], [-0.001, 0.002, -5.417], [-1.576, 2.726, -5.423], [-3.14, 5.45, -5.418], [-6.293, -3.63, -4.766], [-1.573, 4.539, -4.762], [-4.717, -0.909, -4.767], [-6.291, 1.814, -4.768], [-1.572, -0.907, -4.765], [-3.142, 1.814, -4.76], [-4.719, 4.54, -4.773], [-6.291, -3.632, -2.798], [-1.573, 4.54, -2.798], [-4.718, -0.908, -2.798], [-6.291, 1.816, -2.798], [-1.573, -0.908, -2.798], [-3.145, 1.816, -2.798], [-4.718, 4.54, -2.798], [-4.718, -2.724, -2.226], [-6.291, 0.0, -2.226], [-3.145, 0.0, -2.226], [-4.718, 2.724, -2.226], [0.0, 0.0, -2.226], [-1.573, 2.724, -2.226], [-3.145, 5.448, -2.226], [-4.718, -2.724, -0.334], [-6.291, 0.0, -0.334], [-3.145, 0.0, -0.334], [-4.718, 2.724, -0.334], [0.0, 0.0, -0.334], [-1.573, 2.724, -0.334], [-3.145, 5.448, -0.334], [-6.291, -3.632, 0.334], [-1.573, 4.54, 0.334], [-4.718, -0.908, 0.334], [-6.291, 1.816, 0.334], [-1.573, -0.908, 0.334], [-3.145, 1.816, 0.334], [-4.718, 4.54, 0.334], [-6.291, -3.632, 2.3], [-1.573, 4.54, 2.3], [-4.718, -0.908, 2.3], [-6.291, 1.816, 2.3], [-1.573, -0.908, 2.3], [-3.145, 1.816, 2.3], [-4.718, 4.54, 2.3], [-4.718, -2.724, 2.872], [-6.291, 0.0, 2.872], [-3.145, 0.0, 2.872], [-4.718, 2.724, 2.872], [0.0, 0.0, 2.872], [-1.573, 2.724, 2.872], [-3.145, 5.448, 2.872], [-4.728, -2.729, 4.803], [-6.295, 0.009, 4.767], [-3.143, 0.005, 4.758], [-4.722, 2.71, 4.777], [-0.003, -0.002, 4.771], [-1.579, 2.717, 4.773], [-3.14, 5.446, 4.762], [-6.321, -3.65, 5.428], [-1.567, 4.534, 5.431], [-4.716, -0.879, 5.394], [-6.304, 1.818, 5.458], [-1.58, -0.908, 5.422], [-3.147, 1.809, 5.454], [-4.697, 4.524, 5.396], [-4.713, -2.719, 7.663], [-7.912, 2.688, 8.029], [-4.707, -0.904, 7.373], [-1.567, 4.531, 7.371], [-1.591, -0.904, 7.359], [-3.149, 1.798, 7.412], [-6.298, -3.641, 7.46], [-3.136, -0.012, 8.003], [-6.294, -0.025, 7.986], [-1.607, 2.748, 8.05], [-3.118, 5.456, 7.948], [-6.318, 1.811, 7.426], [-4.71, 4.542, 7.383], [-4.721, 2.715, 7.998], [-6.136, -0.086, 9.822], [-1.613, 2.788, 9.887], [-3.077, 5.575, 9.779], [-6.302, -3.6, 10.709], [-3.122, -0.174, 9.917], [-6.268, 1.824, 10.647], [-4.659, 4.614, 10.749], [-4.732, 2.781, 9.821], [-4.709, -0.579, 10.665], [-1.626, -1.035, 10.508], [-3.15, 1.818, 10.888], [-0.25, -0.108, 9.922], [-4.737, -2.265, 10.882], [-1.557, 4.54, 10.941], [-5.048, 0.721, 12.856], [-3.309, 6.203, 12.847], [-1.138, 8.167, 13.423], [-4.732, -2.214, 13.143], [-3.986, 3.378, 13.459], [-1.113, 2.356, 13.186], [-2.713, 0.35, 14.348], [-1.032, 5.015, 14.326], [-2.778, 3.004, 15.94], [-5.437, 2.017, 16.046], [-1.984, 7.37, 15.972], [-4.872, -0.955, 15.888], [-4.255, 5.427, 15.976], [0.036, 2.015, 15.925], [-2.718, 0.405, 17.313], [-1.102, 4.956, 17.313], [-3.869, 3.359, 18.74], [-5.223, 0.854, 18.776], [-1.126, 8.142, 18.723], [-1.027, 2.377, 18.775], [-3.388, 6.156, 18.761], [-4.658, -2.119, 18.709], [-2.714, 0.371, 20.266], [-1.12, 4.947, 20.277]]}}], "notes_on_the_results": {"notes": ["in cell 1 the two interfaces together hold much more N than the semiconductor's formula gives, as the search could add and remove atoms; a real contact with less N to draw on could have another barrier", "at electron barriers under 0.21 eV the Fermi level is inside r²SCAN's own conduction band, whose electrons may hold the barrier up", "a negative interface energy may mean that the two crystals gain by reacting, or may come from where a free chemical potential was put in its range. The barrier is that of the arrangements found, and another search could give a different one", "the search could add or remove atoms at the chemical potentials given, as if from a reservoir, and the interface energy includes what that gained; had the two crystals been their only source, with pure elements left over or the alloy's proportions shifted, the same cells would give 0.10 J/m², or less if those elements reacted in turn"]}, "run_times": ["structure search with the learned potential PET-MAD (164 atoms): 597 s on 16 vCPUs (Intel Xeon).", "r²SCAN relaxation in our DFT code (164 atoms): 152 s on 16 vCPUs (AMD EPYC).", "r²SCAN single point in our DFT code (164 atoms): 583 s on 16 vCPUs (Intel Xeon)."]}